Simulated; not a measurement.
{"material": "amorphous Si₅₂B₂₄P₁₇Zn₇ oxide", "family": "silicate glasses and oxynitrides", "design": {"base": "Si", "second": "Zn", "second_percent": 7, "third": "P", "third_percent": 17, "fourth": "B", "fourth_percent": 24, "nitrogen": 0}, "nominal_atomic_percent": {"B": 8.29, "O": 65.46, "P": 5.87, "Si": 17.96, "Zn": 2.42}, "method": "One cell of this glass, which learned potentials quenched from the melt and DFT then relaxed. One cell's values scatter about the glass's. Springs kept the hot anions from pairing. So fast a quench leaves more disorder than a real glass has, and the composition may really crystallise or unmix. VASP then calculated the cells in r²SCAN+rVV10 at one k-point, without spin. A cell counts as relaxed if no force is over 0.15 eV/Å. A learned potential proposes how the ions follow a strain or a field, and directions in which it slides are pinned. That can leave one cell's modulus a fifth too high. The moduli are Voigt's averages, an upper bound. Neighbours are counted within 1.32 times the cation's usual distance to its three nearest anions, and their means are over the cations. The mean bond length averages each kind of bond's median. The formation energy is from the elements' crystals and molecules, whose runs had their own cutoff and k-meshes, with no correction. The electrons' responses are plain r²SCAN's. The spectrum is of independent electrons on a finer mesh, with the empty bands raised by HSE06's shift. Tauc's line is fitted where α is 30,000 to 200,000 per cm, and no gap is given where it ends well below the cells' lowest transitions. The index is at 633 nm, from ε∞ in a finite field, with that spectrum's dispersion.", "check_against_measurements": {"summary": "Against measurements on dense films and bulk glasses of oxides and oxynitrides, this method's mean error, and its root-mean-square error in a change, were: density 1% low and 5% (45 cases); Young's modulus 18% low and 21% (29 cases); index 1% high and 3% (34 cases); dielectric constant κ 3% low and 37% (76 cases); Tauc gap 13% low and 23% (31 cases, and 1 with no value). Over amorphous materials of all sorts, they were 1% high and 2% for 50 bond lengths, and 1% high and 13% for 53 coordination numbers. No formation energy or thermal conductivity was compared.", "properties": {"density": {"bar": "met", "least_change_taken_as_resolved": "12%"}, "Young's modulus": {"bar": "missed, with an error in a change of 21% (23% among films), against a bar of 11% and 64% for predicting no change", "least_change_taken_as_resolved": "26%"}, "refractive index": {"bar": "missed, with an error in a change of 4.1% among films, against a bar of 3.5% and 19% for predicting no change", "least_change_taken_as_resolved": "7%"}, "dielectric constant κ": {"bar": "missed, with an error in a change of 37% (45% among films), against a bar of 15% and 90% for predicting no change", "least_change_taken_as_resolved": "57%"}, "Tauc gap": {"bar": "missed, with an error in a change of 23%, against a bar of 9% and 39% for predicting no change", "least_change_taken_as_resolved": "26%"}, "mean bond length": {"bar": "missed, with an error in a change of 2.7% among films, against a bar of 2% and 22% for predicting no change", "least_change_taken_as_resolved": "4%"}, "mean coordination number": {"bar": "missed, with an error in a change of 13% (15% among films), against a bar of 10% and 69% for predicting no change", "least_change_taken_as_resolved": "17%"}}}, "atoms_in_the_cell": {"B": 8, "O": 65, "P": 6, "Si": 18, "Zn": 2}, "density_g_per_cm3": 2.156, "youngs_modulus_gpa": 42.747, "mean_coordination": 3.735, "mean_bond_length_angstrom": 1.565, "formation_energy_ev_per_atom": -2.652, "static_dielectric_constant": 3.805, "refractive_index": 1.451, "tauc_gap_ev": 6.884, "bulk_modulus_gpa": 29.123, "shear_modulus_gpa": 17.026, "electronic_dielectric_constant": 2.083, "hse06_gap_between_levels_at_gamma_ev": 5.741, "failures": [], "structure_from_the_learned_potential": {"cubic_cell_side_angstrom": 11.381, "positions_angstrom": {"B": [[4.655, 6.008, 8.443], [11.081, 3.288, 0.199], [10.853, 10.189, 0.041], [4.919, 5.677, 10.937], [2.532, 10.843, 0.088], [3.833, 3.2, 5.408], [9.829, 5.097, 7.568], [0.354, 3.325, 7.353]], "O": [[5.021, 6.556, 0.66], [10.301, 3.572, 10.448], [2.928, 7.482, 6.276], [11.177, 9.252, 8.634], [5.973, 2.512, 1.355], [11.274, 11.193, 5.618], [10.574, 0.237, 8.164], [4.427, 9.362, 7.489], [5.028, 6.244, 9.738], [5.802, 9.294, 2.8], [11.207, 10.98, 1.139], [9.972, 3.995, 4.625], [10.385, 9.475, 3.806], [4.938, 4.696, 2.354], [5.918, 0.393, 3.739], [7.808, 3.566, 5.923], [3.752, 5.035, 8.112], [8.753, 7.971, 2.168], [2.364, 0.796, 11.129], [10.57, 0.722, 3.191], [4.967, 1.08, 10.845], [9.145, 5.578, 6.489], [2.294, 10.914, 7.466], [7.819, 4.18, 9.96], [9.298, 5.592, 2.49], [10.235, 10.77, 10.397], [2.194, 9.871, 10.649], [3.679, 2.819, 6.731], [0.427, 2.069, 6.854], [3.253, 4.285, 4.873], [6.802, 6.404, 2.358], [4.788, 4.35, 11.183], [11.182, 6.845, 1.557], [1.487, 8.483, 1.899], [7.853, 5.46, 4.39], [3.299, 2.588, 9.258], [10.534, 3.943, 7.429], [11.033, 4.371, 1.235], [11.088, 8.839, 0.14], [3.318, 2.817, 1.333], [3.327, 9.185, 3.636], [8.304, 7.862, 4.438], [10.385, 2.038, 0.954], [8.663, 9.955, 8.55], [1.046, 3.023, 11.271], [4.65, 0.412, 8.369], [4.497, 7.009, 3.064], [9.423, 5.854, 11.379], [6.617, 11.323, 1.247], [1.552, 7.064, 11.117], [8.093, 10.395, 3.233], [1.304, 10.614, 3.501], [5.245, 8.265, 5.241], [2.972, 10.603, 1.405], [5.162, 6.826, 7.486], [8.18, 2.215, 8.181], [4.359, 11.375, 5.799], [5.825, 2.726, 9.025], [9.295, 1.333, 6.071], [4.639, 2.395, 4.645], [7.52, 1.658, 10.749], [1.483, 3.982, 7.77], [1.2, 1.513, 1.986], [9.65, 5.652, 8.797], [6.63, 1.304, 6.128]], "P": [[8.804, 4.602, 5.259], [10.231, 5.65, 1.307], [0.767, 7.819, 0.695], [10.059, 10.26, 8.839], [5.342, 6.161, 2.123], [11.128, 1.03, 1.792]], "Si": [[7.967, 2.073, 6.578], [3.032, 3.576, 8.006], [11.216, 10.814, 4.085], [3.86, 10.882, 7.275], [9.318, 4.785, 10.111], [6.592, 10.722, 2.75], [2.059, 2.073, 0.666], [8.894, 9.001, 3.413], [5.386, 1.03, 5.124], [4.641, 1.655, 9.353], [10.721, 0.879, 6.687], [7.373, 2.683, 9.487], [6.308, 1.245, 0.365], [4.41, 8.01, 6.64], [4.738, 3.518, 1.209], [8.223, 6.678, 3.24], [4.763, 8.519, 3.744], [2.277, 9.754, 2.571]], "Zn": [[1.553, 9.977, 8.873], [2.941, 5.792, 5.741]]}}, "structure_relaxed_by_dft": {"cubic_cell_side_angstrom": 11.448, "positions_angstrom": {"B": [[4.749, 6.02, 8.455], [11.103, 3.311, 0.265], [10.858, 10.279, 0.007], [5.101, 5.668, 10.94], [2.486, 10.932, 0.067], [3.905, 3.222, 5.423], [9.887, 5.138, 7.759], [0.397, 3.396, 7.434]], "O": [[5.34, 6.529, 0.592], [10.287, 3.585, 10.604], [2.911, 7.486, 6.296], [11.241, 9.334, 8.664], [5.977, 2.522, 1.318], [11.395, 11.344, 5.626], [10.706, 0.254, 8.193], [4.448, 9.393, 7.43], [5.202, 6.232, 9.735], [5.817, 9.371, 2.812], [11.217, 11.085, 1.099], [10.135, 4.119, 4.817], [10.405, 9.567, 3.893], [4.987, 4.73, 2.303], [5.99, 0.391, 3.786], [7.922, 3.59, 5.987], [3.852, 5.032, 8.165], [8.822, 7.999, 2.249], [2.365, 0.83, 11.192], [10.644, 0.712, 3.2], [4.966, 1.064, 10.896], [9.187, 5.606, 6.676], [2.315, 10.949, 7.459], [7.799, 4.145, 10.082], [9.419, 5.647, 2.626], [10.262, 10.847, 10.405], [2.102, 9.98, 10.686], [3.757, 2.843, 6.752], [0.417, 2.146, 6.91], [3.299, 4.298, 4.887], [6.887, 6.369, 2.505], [4.821, 4.365, 11.203], [11.193, 6.902, 1.509], [1.43, 8.539, 1.844], [7.988, 5.524, 4.533], [3.323, 2.573, 9.274], [10.679, 4.047, 7.629], [11.081, 4.42, 1.286], [11.07, 8.927, 0.145], [3.317, 2.865, 1.298], [3.312, 9.184, 3.568], [8.322, 7.954, 4.514], [10.429, 2.081, 1.036], [8.756, 10.08, 8.474], [1.0, 3.048, 11.375], [4.639, 0.353, 8.429], [4.551, 7.071, 2.902], [9.348, 5.819, 0.128], [6.609, 11.4, 1.268], [1.439, 7.156, 11.109], [8.132, 10.451, 3.206], [1.279, 10.632, 3.485], [5.203, 8.228, 5.183], [2.926, 10.663, 1.38], [5.179, 6.864, 7.479], [8.239, 2.247, 8.247], [4.417, 0.027, 5.836], [5.852, 2.665, 9.056], [9.374, 1.35, 6.14], [4.729, 2.42, 4.669], [7.525, 1.61, 10.8], [1.571, 4.025, 7.777], [1.202, 1.495, 1.976], [9.632, 5.669, 8.989], [6.703, 1.329, 6.174]], "P": [[8.92, 4.669, 5.41], [10.259, 5.68, 1.377], [0.68, 7.892, 0.65], [10.137, 10.356, 8.842], [5.47, 6.173, 2.089], [11.189, 1.033, 1.802]], "Si": [[8.041, 2.092, 6.639], [3.11, 3.593, 8.031], [11.284, 10.886, 4.116], [3.887, 10.923, 7.279], [9.281, 4.78, 10.279], [6.619, 10.789, 2.768], [2.047, 2.103, 0.663], [8.928, 9.068, 3.468], [5.46, 1.05, 5.163], [4.647, 1.616, 9.391], [10.823, 0.925, 6.725], [7.39, 2.653, 9.55], [6.303, 1.233, 0.355], [4.407, 8.017, 6.615], [4.752, 3.545, 1.168], [8.308, 6.722, 3.354], [4.759, 8.539, 3.684], [2.246, 9.783, 2.535]], "Zn": [[1.553, 10.06, 8.886], [2.904, 5.791, 5.755]]}}, "run_times": ["melt and quench on the learned potential PET-MAD-S 1.6 (with VASP's single points, to correct its pressure), 6 runs (98 to 101 atoms): 5,895 to 13,423 s each on 4 vCPUs (AMD EPYC).", "r²SCAN+rVV10 relaxation in VASP, 6 runs (98 to 101 atoms): 655 to 2,079 s each on 16 vCPUs (AMD EPYC, Intel Xeon).", "r²SCAN response to a field in VASP, 4 runs (99 to 101 atoms): 833 to 2,782 s each on 16 vCPUs (AMD EPYC, Intel Xeon).", "r²SCAN+rVV10 force constants in VASP, 4 runs (99 to 101 atoms): 818 to 2,568 s each on 16 vCPUs (AMD EPYC, Intel Xeon).", "r²SCAN+rVV10 elastic constants in VASP, 6 runs (98 to 101 atoms): 1,675 to 3,442 s each on 16 vCPUs (AMD EPYC, Intel Xeon).", "HSE06 levels in VASP, 4 runs (99 to 101 atoms): 170 to 222 s each on 16 vCPUs (AMD EPYC, Intel Xeon).", "r²SCAN optical spectrum in VASP, 4 runs (99 to 101 atoms): 387 to 939 s each on 16 vCPUs (AMD EPYC).", "r²SCAN response to a field in VASP (again, by damped steps, as the Born charges had missed their sum rule), 3 runs (99 to 101 atoms): 1,057 to 5,117 s each on 16 vCPUs (AMD EPYC, Intel Xeon)."]}